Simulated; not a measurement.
{"film": "organosilicate glass (SiCOH) with two methyl groups to three Si", "guest": "Na", "charge": "0", "method": "Plane-wave PAW DFT in our DFT code, at Γ, in fixed periodic cells with one added atom of the guest. Many starts were proposed by a learned potential, and r²SCAN found every structure here, with a cutoff of 330 eV, coarse grids and a held total spin. Energies are single points at those structures, with a free spin and the program's search for lower electronic states, in r²SCAN, r²SCAN+rVV10 and PBEsol at 570 eV, and in HSE06 and DD-PBE0 at 510 eV. (The cutoffs are smooth, and the program's warnings quote their upper ends, 10% higher.) Another method may prefer another site, spin or path than r²SCAN's. DD-PBE0 is PBE0 with 1/ε∞ of exact exchange, here 0.48. A full shell with a wide gap was tested for a magnetic state only in r²SCAN. There is no spin–orbit coupling, and no thermal or zero-point term. A cell's highest filled and lowest empty Kohn–Sham levels are given where they lie at the guest, shifted for its images, which can put them outside the gap.", "cells": "The film is modelled by 5 periodic cells, with no surface, which were chosen from 12 for a low energy and a wide gap. Each was built from chosen groups, with no dangling bond, by Wooten, Winer and Weaire's bond switching on our own rough springs, at a chosen 1.45 g/cm³, so its chemistry is assumed, and a deposited film has more defects. The learned potential PET-MAD-S 1.6 then relaxed each, with or without a brief anneal, and kept whichever of 50 or more local disturbances lowered it, and r²SCAN+rVV10 relaxed it to zero stress. This record uses 4 of them.", "check_against_measurements": "This film and charge haven't been checked. In the method's main check, which it missed, singly charged ions' barriers in SiO₂ and As₂Se₃ were about a quarter too low. Six looser comparisons were from 56% too low to 31% too high, and four disputed or doubtful measurements were missed by factors of 2 to 9.", "known_errors": "Cells' barriers scatter by a median 21% of their mean. A missed chain leaves a barrier too high, and a missed site too low. Searched twice as hard from another seed, 11 barriers under 2.8 eV moved by a mean of 7% (37% at worst). Higher ones are usually too high: 11 moved by a mean of 12% (39% at worst), mostly downwards. The RPA, at r²SCAN's structures, differed from 113 full shells' barriers by a mean of 4%, and VASP's r²SCAN from 14 barriers by 1%. In cells four times as large, 9 barriers at charge +1 moved by a mean of 1.4%, and 3 other saddles weren't found again. Real films have rarer and deeper traps, and other defects, than a few small cells do.", "film_alone": {"atoms_in_a_cell": {"Si": 27, "C": 18, "O": 45, "H": 54}, "density_g_per_cm3": 1.6, "r²SCAN_permittivity_at_Γ_as_a_median_of_three_cells": {"static": 3.08, "optical": 2.09}, "gap_at_Γ_eV": {"r²SCAN": 6.3, "r²SCAN+rVV10": 6.16, "PBEsol": 5.66, "HSE06": 7.13, "DD-PBE0": 9.95}}, "definitions": "A cell's barrier is the highest top on the lowest chain of hops found that takes the guest from its lowest site to a site at least 10 Å away, and counts from the lowest site. The search, in r²SCAN, pulled the guest from the low sites in many directions, ran elastic bands between some of them, converged the saddles that mattered, and relaxed to both sides of each. The other methods were run only at the first site and r²SCAN's one or two highest tops, so they can miss their own highest. It's that atom's own barrier, with no field and no other defect. The charge is the whole cell's, and the barrier has no correction for its images. The film's strain energy is that of its atoms as they stand, with the guest taken away, over the untouched film. Its lasting change compares the last site with the first, each emptied and relaxed. Two of the film's atoms count as bonded up to 0.33 Å over their covalent radii's sum, unless both are Si, Ge, B or P and they share two or more N, O or C neighbours. A bond is listed as broken or made only if their distance also changes by over 0.5 Å, and a metal's contacts with metals, Si or Ge aren't listed.", "this_charge's_mean_energy_over_the_stablest_at_mid-gap_eV": {"r²SCAN": 2.34, "HSE06": 2.68}, "mean_barrier_eV": {"r²SCAN": 0.42, "r²SCAN+rVV10": 0.42, "PBEsol": 0.38, "HSE06": 0.43, "DD-PBE0": 0.44}, "methods_spread_percent_of_r²SCAN's": 14, "methods_agree_on_the_cells'_order": false, "rates": {"about": "log₁₀ of the rate a second of such a move, from each method's mean barrier, with an assumed prefactor of 10¹³ a second, no field, and the film and the charge unchanged. An error of 0.2 eV is 1.5 powers of ten at 400 °C.", "100 °C": {"r²SCAN": 7.3, "r²SCAN+rVV10": 7.3, "PBEsol": 7.9, "HSE06": 7.2, "DD-PBE0": 7.1, "r²SCAN's_slowest_and_fastest_cells": [4.7, 8.9]}, "400 °C": {"r²SCAN": 9.9, "r²SCAN+rVV10": 9.9, "PBEsol": 10.2, "HSE06": 9.8, "DD-PBE0": 9.7, "r²SCAN's_slowest_and_fastest_cells": [8.4, 10.7]}}, "by_cell": {"cell 1": {"search": "78 pulls and 4 bands met 46 sites and 17 converged saddles, in 5,325 force calls, of which the last 3,941 gained little or nothing.", "barrier_eV": {"r²SCAN": 0.61, "r²SCAN+rVV10": 0.58, "PBEsol": 0.52, "HSE06": 0.71, "DD-PBE0": 0.88}, "r²SCAN": {"lowest_site": {"film's_bonds_changed": "none", "neighbours_Å": "O 2.40, O 2.53, O 2.72", "guest's_Bader_charge_e": 0.49, "cell's_moment_μB": 1.0, "guest's_Hirshfeld_moment_μB": 0.32, "film's_strain_energy_eV": 0.18, "atoms_within_3.6_Å_of_the_guest_xyz": "O -0.22 2.06 1.22; O 1.76 0.12 -1.82; O 2.59 -0.65 0.51; H -2.50 1.19 -0.79; H -1.28 2.30 -1.45; H 0.88 -2.69 -1.03; Si 2.68 -1.03 -1.08; C -2.15 2.23 -0.79; O 2.24 1.55 1.89; Si 0.83 2.05 2.48; Si -1.68 2.74 0.92; H -0.32 -1.84 -2.93; H -2.93 -1.86 -0.23; H 0.06 -0.04 3.53; C 1.94 -2.68 -1.31"}, "highest_top": {"distance_from_the_lowest_site_Å": 8.6, "film's_bonds_changed_since_then": "none", "neighbours_Å": "H 2.29, H 2.37, O 2.46, H 2.46, O 2.50, O 2.66", "guest's_Bader_charge_e": 0.79, "cell's_moment_μB": 1.0, "guest's_Hirshfeld_moment_μB": 0.13, "film's_strain_energy_eV": 0.35, "atoms_within_3.6_Å_of_the_guest_xyz": "H 1.89 1.25 -0.33; H -1.42 -1.27 -1.41; O -1.68 -1.28 1.25; H 1.63 1.15 1.45; O 0.74 -1.85 1.51; O -0.04 1.58 -2.15; C 2.37 1.25 0.65; C -1.68 -0.78 -2.35; Si -0.63 -1.78 2.41; Si -1.58 1.07 -2.43; O -2.54 1.78 -1.34; H -0.31 0.45 3.38; H -1.05 -1.23 -3.13; H 1.77 -2.30 -2.07"}, "hops": [{"top_eV": 0.32, "neighbours_at_the_top_Å": "H 2.45, H 2.50, O 2.69, O 2.92", "next_site_eV": 0.06, "neighbours_there_Å": "O 2.47, O 2.55", "guest_moves_Å": 5.5, "film's_largest_move_Å": 0.6, "lesser_sites_passed": 1}, {"top_eV": 0.44, "top_is": "the highest point of a pull or a band, as no saddle converged", "neighbours_at_the_top_Å": "H 2.29, H 2.51, H 2.54, H 2.56", "next_site_eV": 0.11, "neighbours_there_Å": "O 2.57, O 2.60, O 2.76, O 2.85", "guest_moves_Å": 6.1, "film's_largest_move_Å": 0.8}, {"top_eV": 0.36, "neighbours_at_the_top_Å": "H 2.51", "next_site_eV": 0.05, "neighbours_there_Å": "O 2.44, O 2.58", "guest_moves_Å": 6.0, "film's_largest_move_Å": 0.8, "lesser_sites_passed": 1}, {"top_eV": 0.5, "neighbours_at_the_top_Å": "H 2.50, H 2.54, H 2.56", "next_site_eV": 0.1, "neighbours_there_Å": "O 2.45, O 2.51", "guest_moves_Å": 5.9, "film's_largest_move_Å": 0.7}, {"top_eV": 0.61, "neighbours_at_the_top_Å": "H 2.29, H 2.37, O 2.46, H 2.46, O 2.50, O 2.66", "next_site_eV": 0.3, "neighbours_there_Å": "H 2.16, O 2.36, O 2.37, O 2.44, O 2.51, H 2.55", "guest_moves_Å": 5.4, "film's_largest_move_Å": 0.9}], "film's_bonds_changed_at_the_end": "none", "lasting_change_in_the_film_eV": 0.0}}, "cell 2": {"search": "160 pulls and 8 bands met 33 sites and 13 converged saddles, in 5,327 force calls, of which the last 3,687 gained little or nothing.", "barrier_eV": {"r²SCAN": 0.3, "r²SCAN+rVV10": 0.31, "PBEsol": 0.25, "HSE06": 0.28, "DD-PBE0": 0.29}, "r²SCAN": {"lowest_site": {"film's_bonds_changed": "none", "neighbours_Å": "O 2.61, O 2.61", "guest's_Bader_charge_e": 0.47, "cell's_moment_μB": 1.0, "guest's_Hirshfeld_moment_μB": 0.39, "film's_strain_energy_eV": 0.08, "atoms_within_3.6_Å_of_the_guest_xyz": "O -1.97 1.70 -0.23; O 0.60 -0.09 2.54; O -0.60 2.08 1.97; Si -0.53 0.94 3.12; H 1.68 2.86 0.47; Si -1.80 2.68 1.06; H -1.56 -2.07 -2.26; O 1.85 -2.27 1.95"}, "highest_top": {"distance_from_the_lowest_site_Å": 4.3, "film's_bonds_changed_since_then": "none", "neighbours_Å": "O 2.62", "guest's_Bader_charge_e": 0.45, "cell's_moment_μB": 1.0, "guest's_Hirshfeld_moment_μB": 0.4, "film's_strain_energy_eV": 0.11, "atoms_within_3.6_Å_of_the_guest_xyz": "O 0.49 1.39 -2.16; H 2.44 -0.63 -1.05; H 2.63 0.84 -0.09; H 0.64 -2.38 1.41; H -2.42 0.86 -1.46; C 2.84 0.38 -1.06; O -0.44 3.09 -0.40; Si -0.67 2.53 -1.92; H 1.71 -1.42 2.44; C 1.62 -2.37 1.91; H -2.46 -1.72 -1.70; Si 2.10 1.39 -2.41; H -2.68 2.28 0.64; C -2.30 1.72 -2.13; H 2.40 -2.39 1.15"}, "hops": [{"top_eV": 0.3, "neighbours_at_the_top_Å": "O 2.62", "next_site_eV": 0.11, "neighbours_there_Å": "O 2.45, O 2.48, H 2.55", "guest_moves_Å": 7.3, "film's_largest_move_Å": 0.7, "lesser_sites_passed": 2}, {"top_eV": 0.2, "neighbours_at_the_top_Å": "H 2.44, O 2.47, O 2.84", "next_site_eV": 0.03, "neighbours_there_Å": "O 2.44, O 2.60", "guest_moves_Å": 4.5, "film's_largest_move_Å": 0.7, "lesser_sites_passed": 1}], "film's_bonds_changed_at_the_end": "none", "lasting_change_in_the_film_eV": 0.0}}, "cell 3": {"search": "149 pulls and 5 bands met 41 sites and 9 converged saddles, in 4,780 force calls, of which the last 3,636 gained little or nothing.", "barrier_eV": {"r²SCAN": 0.42, "r²SCAN+rVV10": 0.38, "PBEsol": 0.32, "HSE06": 0.51, "DD-PBE0": 0.68}, "r²SCAN": {"lowest_site": {"film's_bonds_changed": "none", "neighbours_Å": "O 2.49", "guest's_Bader_charge_e": 0.38, "cell's_moment_μB": 1.0, "guest's_Hirshfeld_moment_μB": 0.44, "film's_strain_energy_eV": 0.07, "atoms_within_3.6_Å_of_the_guest_xyz": "O -0.02 2.45 -0.44; H 1.79 1.74 1.82; O -0.88 1.36 -2.65; O -0.98 -1.23 -2.72; H 3.32 -0.20 -0.07; H -2.94 -1.28 0.91; Si -0.92 2.71 -1.77; H 0.29 2.19 2.64; C 1.16 2.58 2.12; H 1.84 -2.20 -2.09; H 0.75 -3.28 -1.23"}, "highest_top": {"distance_from_the_lowest_site_Å": 10.9, "film's_bonds_changed_since_then": "none", "neighbours_Å": "H 2.32, H 2.51, O 2.57, O 2.58", "guest's_Bader_charge_e": 0.75, "cell's_moment_μB": 1.0, "guest's_Hirshfeld_moment_μB": 0.19, "film's_strain_energy_eV": 0.21, "atoms_within_3.6_Å_of_the_guest_xyz": "H 0.34 1.54 -1.70; H -1.13 0.61 -2.15; O -1.53 -2.02 -0.43; O 0.64 -2.34 0.85; C -0.15 0.96 -2.49; H 0.48 0.10 -2.75; H 1.94 1.50 1.36; H 1.49 0.28 2.55; Si -0.93 -2.77 0.88; O -2.50 1.67 0.55; C 1.86 1.30 2.43; O -0.72 2.35 2.33; O -1.65 -2.11 2.17; O -3.28 -0.19 -1.13; H 3.25 -0.68 1.02"}, "hops": [{"top_eV": 0.26, "top_is": "the highest point of a pull or a band, as no saddle converged", "neighbours_at_the_top_Å": "O 2.49, H 2.49, O 2.52", "next_site_eV": 0.12, "neighbours_there_Å": "O 2.49, O 2.88", "guest_moves_Å": 6.2, "film's_largest_move_Å": 0.4}, {"top_eV": 0.39, "neighbours_at_the_top_Å": "O 2.30, H 2.45, H 2.46, O 2.61", "next_site_eV": 0.25, "neighbours_there_Å": "O 2.43, O 2.56, O 2.84", "guest_moves_Å": 6.1, "film's_largest_move_Å": 1.1, "lesser_sites_passed": 1}, {"top_eV": 0.36, "neighbours_at_the_top_Å": "H 2.26, O 2.50", "next_site_eV": 0.23, "neighbours_there_Å": "O 2.38, O 2.49, H 2.55, H 2.55", "guest_moves_Å": 2.8, "film's_largest_move_Å": 1.1}, {"top_eV": 0.42, "neighbours_at_the_top_Å": "H 2.32, H 2.51, O 2.57, O 2.58", "next_site_eV": 0.3, "neighbours_there_Å": "H 2.28, O 2.36, O 2.54", "guest_moves_Å": 3.8, "film's_largest_move_Å": 1.2, "lesser_sites_passed": 1}], "film's_bonds_changed_at_the_end": "none", "lasting_change_in_the_film_eV": 0.0}}, "cell 4": {"search": "152 pulls and 9 bands met 36 sites and 11 converged saddles, in 5,152 force calls, of which the last 3,783 gained little or nothing.", "barrier_eV": {"r²SCAN": 0.34, "r²SCAN+rVV10": 0.39, "PBEsol": 0.41, "HSE06": 0.21, "DD-PBE0": -0.08}, "r²SCAN": {"lowest_site": {"film's_bonds_changed": "none", "neighbours_Å": "O 2.44, O 2.49, O 2.70", "guest's_Bader_charge_e": 0.82, "cell's_moment_μB": 1.0, "guest's_Hirshfeld_moment_μB": 0.13, "film's_strain_energy_eV": 0.18, "atoms_within_3.6_Å_of_the_guest_xyz": "O 0.38 -0.75 -2.29; O -1.32 2.07 0.42; O 1.70 1.04 1.82; O 0.68 2.74 -1.01; O -1.25 -2.47 -1.23; H -2.93 -0.51 0.92; H 2.76 -1.61 0.61; Si -0.24 3.28 0.19; Si -0.54 -2.08 -2.64; O -1.00 -3.16 1.26; C -3.52 0.28 0.45; H -3.50 0.12 -0.63; Si -2.88 1.94 0.92; Si 1.66 -0.19 -3.18"}, "highest_top": {"distance_from_the_lowest_site_Å": 5.0, "film's_bonds_changed_since_then": "none", "neighbours_Å": "H 2.57, O 2.59", "guest's_Bader_charge_e": 0.4, "cell's_moment_μB": 1.0, "guest's_Hirshfeld_moment_μB": 0.43, "film's_strain_energy_eV": 0.28, "atoms_within_3.6_Å_of_the_guest_xyz": "H -0.43 2.49 0.43; O 2.19 -0.68 1.20; H -0.59 -2.42 0.80; H 0.48 -2.71 -0.59; C 0.36 -2.85 0.49; H 2.14 1.94 -0.60; Si 1.80 -2.26 1.48; C -1.03 3.24 0.97; H -0.20 -2.37 -2.66; H -2.12 0.69 -2.81"}, "hops": [{"top_eV": 0.34, "top_is": "a site with next to no barrier beside it", "neighbours_at_the_top_Å": "H 2.57, O 2.59", "next_site_eV": -0.01, "neighbours_there_Å": "O 2.60", "guest_moves_Å": 7.4, "film's_largest_move_Å": 0.3, "lesser_sites_passed": 3}, {"top_eV": 0.17, "neighbours_at_the_top_Å": "none (the nearest is H at 2.62)", "next_site_eV": 0.09, "neighbours_there_Å": "O 2.57, O 2.65", "guest_moves_Å": 4.7, "film's_largest_move_Å": 0.4, "lesser_sites_passed": 1}], "film's_bonds_changed_at_the_end": "none", "lasting_change_in_the_film_eV": 0.0}}}, "doubts": ["Some of these results are doubtful; see the notes after them."], "notes_on_the_results": {"doubts": ["At the lowest site in cell 1, in PBEsol, an electron lies in the film, away from the guest.", "At the highest top in cell 1, in r²SCAN, r²SCAN+rVV10 and PBEsol, an electron lies in the film, away from the guest.", "At the highest top in cell 1, in HSE06, much of the spin lies in the film, away from the guest.", "At the highest top in cell 3, in r²SCAN, r²SCAN+rVV10 and PBEsol, an electron lies in the film, away from the guest.", "At the highest top in cell 3, in HSE06, much of the spin lies in the film, away from the guest.", "At the lowest site in cell 4, in r²SCAN, r²SCAN+rVV10, PBEsol and HSE06, an electron lies in the film, away from the guest.", "At the lowest site in cell 4, in DD-PBE0, much of the spin lies in the film, away from the guest.", "At the lowest site in cell 4, the program questions the state or energy in HSE06 (gap_may_close)."]}, "run_times": ["further relaxations at one charge, in r²SCAN at the searches' cutoff, in our DFT code, 4 runs (145 atoms): 68 to 85 s each on one H200.", "a stretch of the search for hops, in r²SCAN at the searches' cutoff, in our DFT code, 4 runs (145 atoms): 812 to 951 s each on one H200.", "single points in r²SCAN, with the search for lower states, in our DFT code, 10 runs (144 to 145 atoms): 118 to 498 s each on 8 vCPUs (AMD EPYC, Intel Xeon).", "single points in r²SCAN, then r²SCAN+rVV10, then PBEsol, with the search for lower states, in our DFT code, 12 runs (145 atoms): 165 to 311 s each on 8 vCPUs (AMD EPYC, Intel Xeon).", "single points in HSE06, then DD-PBE0, with the search for lower states, in our DFT code, 12 runs (145 atoms): 22 to 33 s each on one H200.", "relaxations of the film with the guest taken out, in r²SCAN at the searches' cutoff, in our DFT code, 4 runs (144 atoms): 132 to 189 s each on 4 vCPUs (AMD EPYC)."]}